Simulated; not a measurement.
{"formula": "Sr(AsF6)2", "space_group": "I-42d", "property": "refractive index and optical absorption", "method": {"name": "r²SCAN by independent particles, moved to HSE06's gap, without excitons, local fields, phonons or spin–orbit coupling", "program": "dft", "known_error": "In our tests on 54 crystals with direct gaps over 1.2 eV, it missed the refractive index measured below the gap by 3% on average, while Abbe numbers were about a quarter too high, and absorption near the edge was often only half the measured."}, "notes": ["The onsets rest on HSE06's gap, which is too narrow in such halides, and leave out excitons, which lower a real edge and so take back part of that error. In our tests on five, that gap lay from 1.5 eV under the measured edge of absorption to 0.3 above it.", "The remaining notes are on the crystal's structure and ground state.", "The gap of a halide in r²SCAN is typically 25 to 35% too narrow, by our tests."], "structure": {"cell": {"a": 7.994, "c": 16.248}, "sites": [["Sr", "4a", 0, 0, 0], ["As", "8c", 0, 0, 0.2202], ["F", "16e", 0.0506, 0.1398, 0.8601], ["F", "16e", 0.0553, 0.1456, 0.7087], ["F", "16e", 0.0756, 0.2075, 0.2169]], "relaxed_in": "r²SCAN", "starting_structure": "a guess, made by putting other elements into another crystal's structure, and relaxing or resizing it with learned potentials"}, "values": {"refractive_index_at_long_wavelengths": 1.34, "electronic_permittivity": 1.8, "refractive_index_at_589_nm": 1.35, "birefringence_at_long_wavelengths": 0.008, "birefringence_at_589_nm": 0.008, "abbe_number": 100, "onset_of_direct_absorption_at_1_per_μm_eV": 8.75, "onset_above_band_gap_eV": 0.49, "onset_of_direct_absorption_at_10_per_μm_eV": 9.13, "direct_absorption_at_589_nm_per_μm": 0, "efficiency_of_an_ideal_solar_cell_0.5_μm_thick_by_direct_absorption_percent": 0.0}, "ground_state": {"method": "r²SCAN", "program": "dft", "energy_above_hull_meV_per_atom": 0, "magnetic_order": "none"}, "notes_on_the_results": {"notes": ["Every transition is moved up by 1.59 eV, which makes the least direct gap 8.27 eV, as in HSE06. That is also its band gap, to within 0.02 eV.", "The transition across r²SCAN's least direct gap, at Γ, is forbidden or nearly so: its Kane energy 2|p|²/m is under 0.01 eV. The first transition at that point whose mean Kane energy is 1 eV or more lies 0.76 eV higher.", "Direct absorption that is under 1 per μm, but can still matter in a thick piece, begins at the least direct gap of 8.27 eV.", "Some polarisation reaches 1 per μm at 8.68 eV, and at 8.88 eV all of them do, a spread of 0.20 eV. By axis, it is first reached at 8.68 eV across c and 8.88 eV along c.", "Up to 15 eV, the mean ε₂, smoothed, has peaks of 1.4 at 9.8 eV and 3.3 at 13.3 eV."]}, "run_times": {"this_property": ["HSE06 single point with band energies (30 atoms, 16 k-points, bands at 2 k-points): 88 s on 16 vCPUs (AMD EPYC).", "r²SCAN single point with independent-particle optics, 2 runs (30 atoms, 32 k-points): 48 s (1 k-point for the optics, 86 empty bands) and 8.7 min (129 empty bands) on 4 vCPUs (AMD EPYC).", "Together these used 61 vCPU-minutes."]}}